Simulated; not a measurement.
{"formula": "Ba4Ag3Ge20", "space_group": "Pm-3n", "property": "sound speeds, the Debye temperature, and rough estimates of the thermal conductivity", "method": {"name": "Christoffel's equation for sound, starting from the crystal as relaxed in BLYP", "program": "dft", "run_in": "BLYP", "by_quantity": ["Debye temperature, longitudinal speed of sound, transverse speed of sound: BLYP, from the elastic constants"], "in_general": "The elastic constants, from strained cells in the ground state's own method, give the speeds and the Debye temperature. Cahill's model gives the conductivity of a glass, and Slack's formula a rough one for the crystal, with no scattering calculated and the anharmonicity guessed from Poisson's ratio. In our test on 51 measured crystals, with r²SCAN's elastic constants, Slack's was typically off by a factor of 2.6, either way. The ground state's own program gives the stresses. Our own scripts fit the elastic constants to them, and apply the published formulas."}, "caution": "Some of these results are doubtful; see the notes after them.", "structure": {"cell": {"a": 11.279}, "sites": [["Ba", "2a", 0, 0, 0], ["Ba", "6c", 0.25, 0, 0.5], ["Ag", "6d", 0.25, 0.5, 0], ["Ge", "16i", 0.1827, 0.1827, 0.1827], ["Ge", "24k", 0, 0.1146, 0.3074]], "relaxed_in": "BLYP", "starting_structure": "a calculated one from the Materials Project"}, "values": {"longitudinal_sound_speed_of_a_polycrystal_in_km/s": 3.36, "shear_sound_speed_of_a_polycrystal_in_km/s": 1.66, "Debye_mean_of_the_sound_speeds_in_km/s": 1.86, "highest_sound_speed_in_any_direction_in_km/s": 3.39, "lowest_sound_speed_in_any_direction_in_km/s": 1.58, "acoustic_impedance_of_a_polycrystal_in_MRayl": 18.1, "Debye_temperature_from_the_elastic_constants_in_K": 186, "least_lattice_thermal_conductivity_at_300_K_by_Cahill's_model_in_W/(m_K)": 0.4, "lattice_thermal_conductivity_at_300_K_by_Slack's_formula_in_W/(m_K)": null}, "notes_on_the_results": {"notes": ["Sound, from the elastic constants by the DFT code's BLYP: in a polycrystal 3.36 km/s lengthwise and 1.66 in shear, from a bulk modulus of 40.8 GPa, a shear modulus of 14.8 GPa and a density of 5.38 g/cm³. Its acoustic impedance is 18.1 MRayl.", "The three waves' speeds in km/s are 3.31, 1.71 and 1.71 along a. Over all directions they range from 1.58 to 3.39.", "Debye temperature: 186 K, from a mean speed of 1.86 km/s, which is over the single crystal's directions and weights the slowest waves most.", "Cahill's model gives 0.40 W/(m K) at 300 K for the conductivity that its lattice would have as a glass, which is roughly the least that it could have.", "In BLYP it is a metal, whose electrons carry and scatter heat, so Slack's estimate is left out.", "A strain moves atoms by up to 0.26 Å, so a constant may depend on the strain's size."]}, "run_times": {"this_calculation": ["BLYP relaxation in a fixed cell for the elastic constants, 7 runs (54 atoms, 6×6×6 k-mesh): from 3.1 min (2 steps) to 3.0 h (11 steps) on 16 vCPUs (Intel Xeon), summing to 6.2 h.", "BLYP single point for the elastic constants (54 atoms, 6×6×6 k-mesh): 2.0 min on 16 vCPUs (Intel Xeon).", "Together these used 99 vCPU-hours."]}}